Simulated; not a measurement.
{"formula": "Na3NbS4", "space_group": "Fdd2", "property": "band gap", "method": {"name": "HSE06, without phonons or spin–orbit coupling, but for the values that name the coupling", "program": "dft", "known_error": "In our tests on 150 semiconductors to which it gave 1 to 4 eV, HSE06 missed the measured gap by 0.3 eV on average, and was up to about 1 eV too narrow in ionic ones."}, "structure": {"cell": {"a": 27.14, "b": 28.484, "c": 7.907}, "sites": [["Na", "8a", 0, 0, 0], ["Na", "8a", 0, 0, 0.4836], ["Na", "16b", 0.0029, 0.2467, 0.0143], ["Na", "16b", 0.0261, 0.3771, 0.7277], ["Na", "16b", 0.0938, 0.1442, 0.366], ["Na", "16b", 0.1101, 0.3437, 0.1552], ["Na", "16b", 0.1209, 0.4725, 0.2219], ["Nb", "16b", 0.0105, 0.1147, 0.7974], ["Nb", "16b", 0.1233, 0.007, 0.293], ["S", "16b", -0.0005, 0.3446, 0.0532], ["S", "16b", 0.0504, 0.1586, 0.9959], ["S", "16b", 0.0547, 0.0487, 0.7443], ["S", "16b", 0.0564, 0.0536, 0.2486], ["S", "16b", 0.0645, 0.4062, 0.4069], ["S", "16b", 0.0753, 0.2869, 0.7444], ["S", "16b", 0.0833, 0.2497, 0.2959], ["S", "16b", 0.0962, 0.4359, 0.8888]], "relaxed_in": "r²SCAN", "starting_structure": "a calculated one from the Materials Project"}, "values": {"band_gap_eV": 3.19, "gap_type": "direct", "valence_top_at": "Γ", "conduction_bottom_at": "Γ", "least_direct_gap_eV": 3.19, "band_gap_with_spin_orbit_eV": 3.19}, "ground_state": {"method": "r²SCAN", "program": "dft", "energy_above_hull_meV_per_atom": 0, "band_gap_eV": 2.57, "magnetic_order": "none"}, "notes_on_the_results": {"notes": ["Spin–orbit coupling doesn't change the gap in r²SCAN on this structure, and so is taken not to change HSE06's."]}, "run_times": {"this_property": ["HSE06 single point with band energies (64 atoms, 3 k-points, bands at 5 k-points): 1.8 min on 32 vCPUs (AMD EPYC).", "r²SCAN+SOC single point with band energies (64 atoms, 12 k-points, with a search for the band edges over many further k-points): 17 min on 16 vCPUs (Intel Xeon).", "Together these used 5.6 vCPU-hours.", "Of these, the runs added for a study of the band edges with spin–orbit coupling (methods run: r²SCAN+SOC) used 4.6 vCPU-hours.", "A calculation may also rest on runs that weren't added for it."]}}